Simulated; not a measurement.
{"property": "adsorption energy", "adsorbate": "TaF5", "adsorbate_name": "tantalum pentafluoride", "adsorbate_formula": "F5Ta", "surface": "bare α-Al₂O₃(0001)", "series": ["Adsorption of compounds of Ta on bare α-Al₂O₃(0001), changing the ligands", "Adsorption of TaF5 on bare oxides, changing the oxide", "Adsorption of TaF5 on α-Al₂O₃(0001), changing how the surface is ended"], "definition": "The energy of the slab with one adsorbate, less those of the relaxed clean slab and the free adsorbate, so that a negative one means binding. It has no zero-point, thermal or spin–orbit term.", "method": "Plane-wave PAW DFT, with a dipole correction and Gaussian smearing of 0.01 eV, extrapolated to none. r²SCAN+rVV10 relaxed the slabs at a cutoff of 570 eV with the Γ point. rev-vdW-DF2, RPBE-D3, HSE06-D3 and ωB97M-V are self-consistent single points on those structures, at 510 eV (570 for ωB97M-V). D3 is the dftd3 library's, with zero damping for RPBE and Becke–Johnson damping for HSE06. The free adsorbate is in a box, at Γ. The DFT code's cutoffs are the middle of a smooth edge, and its single points have its search for lower electronic states. The slab's runs have no spin, and that with the adsorbate was tested for a magnetic state.", "slab": "The slab was cut from the bulk crystal, with 4 Al–O₃–Al layers, of which the lowest is held. Its back is bare and relaxed. Its cell has 56 Al and 84 O, and one adsorbate on one side, which is 0.73 per nm².", "search": "The learned potential PET-MAD with D3 and another learned potential proposed poses from 208 starts and 48 further moves. DFT took a few steps in 7 trials, and went on to relax 2. The search was for the whole molecule, and didn't look for its reactions, whose products may lie much lower. Starts were put in contact, so a barrier may lie between the gas and a structure here.", "known_errors": "Against 25 measured energies of small molecules on bare MgO, TiO₂ and ZnO, r²SCAN+rVV10 passed our check. It missed them by 0.12 eV on average (20% of their mean), always binding too strongly, and changes between like cases by 0.08 eV (23%). The other methods' errors in the energies were 9% in rev-vdW-DF2, 17% in RPBE-D3, 24% in HSE06-D3 and 19% in ωB97M-V. None of those adsorbates had F or Ta, so this case counts as unchecked. In 76 adsorptions of molecules on silicon and, less often, its oxide and nitride, mostly weak ones, the mean differences from our values corrected to CCSD(T) were 8% (0.05 eV) for r²SCAN+rVV10, 10% for rev-vdW-DF2, 12% for ωB97M-V, 15% for RPBE-D3 and 17% for HSE06-D3. In 70 random cases, two searches that were at least as thorough as this one differed by over 0.05 eV in five (by up to 1.2 eV, or about 50%), and in a sixth only one of them found a minimum with the molecule whole. So a lower structure is missed in a few per cent or more. In 25 cases, 1.3 to 2 times the area moved the energy by 0.02 eV on average (1%), and 0.19 at most. In 27 cases on nine crystalline faces, a slab half as thick again moved it by 0.01 eV on average (1%) and 0.08 at most, but on rutile TiO₂(110) the thickness moved it by up to 0.3 eV (12%).", "notes": ["The energies count from a single molecule, but its vapour can be largely dimers or larger clusters, from which it would bind less strongly."], "adsorption_energy_eV": {"r²SCAN+rVV10": -4.62, "rev-vdW-DF2": -4.03, "RPBE-D3": -3.5, "HSE06-D3": -4.44, "ωB97M-V": -4.54}, "agreement": "The 5 functionals agree on the sign. They span 1.12 eV, or 24% of r²SCAN+rVV10's value.", "log10_of_the_desorption_rate_per_s": {"about": "Only an estimate, which takes the binding energy for the barrier. Its prefactor of 1e16 per second is assumed, and could be off by two or three powers of ten. Each 0.1 eV of error in the energy is about another, and r²SCAN+rVV10 mostly binds too strongly, so the true rate is probably higher, and may lie outside the range. A reaction may come first.", "150 °C": {"r²SCAN+rVV10": -39, "range_over_the_functionals": [-39, -26]}, "300 °C": {"r²SCAN+rVV10": -25, "range_over_the_functionals": [-25, -15]}}, "in_r²SCAN+rVV10": {"geometry": {"about": "A bond here is a distance within 0.4 Å of the sum of two covalent radii, or 0.3 Å with H.", "binding": "Its Ta is bonded to 3 O of the surface; 3 of its F are each bonded to 1 Al of the surface.", "bonds_to_the_surface": {"adsorbate Ta (which had bonds to 5 F) to surface O (which had bonds to 3 Al)": {"ang": [2.09, 2.14, 2.22], "bond_index_ICOBI": [0.55, 0.46, 0.44]}, "adsorbate F (which had bonds to 1 Ta) to surface Al (which had bonds to 3 O)": {"ang": [1.77, 1.78, 1.79], "bond_index_ICOBI": [0.42, 0.43, 0.4]}}, "height_of_its_lowest_Ta_over_the_outermost_Al_and_O_ang": 1.57, "its_most_changed_bonds_free_and_adsorbed_ang": {"Ta–F": [[1.842, 2.166], [1.877, 2.171], [1.842, 2.078], [1.842, 1.862]]}, "largest_move_in_the_slab_but_for_H_ang": {"Al": 0.4}, "shortest_distance_to_its_periodic_images_ang": 8.78}, "parts_of_the_energy_eV": {"straining_the_slab": 2.66, "straining_the_adsorbate": 5.51, "joining_the_two_in_those_shapes": -12.79}, "rVV10's_term_within_the_whole_eV": -0.47, "bader_charges_e": {"net_on_the_adsorbate's_atoms": -0.52, "at_its_closest_bonds_before_and_after": {"adsorbate Ta (which had bonds to 5 F)": [3.2, 3.17], "surface O (which had bonds to 3 Al)": [-1.71, -1.58], "adsorbate F (which had bonds to 1 Ta)": [-0.66, -0.82], "surface Al (which had bonds to 3 O)": [2.55, 2.59]}}, "dipole_of_the_free_adsorbate_debye": 0.01, "shift_of_the_vacuum_level_on_adsorption_eV": 0.71, "vibrations": {"about": "Harmonic and unscaled. The slab is fixed but for atoms bonded to the adsorbate (unless 6.5 or more times as heavy as their partner), so some modes are partly the slab's. The zero-point change is with all of it fixed. The adsorbed list has only modes with over 12% of their kinetic energy on the adsorbate, so it may lack the Ta–O stretching against the surface, in which mostly the slab's lighter atom moves. Modes against the surface are rough, and those under 100 cm⁻¹ aren't listed.", "free_per_cm": [738, 713, 711, 660, 649, 280, 279, 237, 204, 203, 104, 102], "adsorbed_per_cm": [692, 671, 669, 635, 613, 602, 581, 570, 551, 517, 501, 470, 453, 430, 399, 395, 382, 370, 299, 291, 264, 247, 224, 216, 193, 186, 153, 133, 111, 102], "change_of_zero_point_energy_on_adsorption_eV": 0.07}, "other_relaxed_structures": [{"binding": "Its Ta is bonded to 3 O of the surface; 2 of its F are each bonded to 1 Al of the surface. Within the slab 1 Al–O bond formed.", "closest_bonds": ["adsorbate Ta (which had bonds to 5 F) to surface O (which had bonds to 3 Al), 2.21 Å", "adsorbate Ta (which had bonds to 5 F) to surface O (which had bonds to 3 Al), 2.23 Å"], "energy_from_the_same_zero_eV": -4.02}], "structure": {"about": "In Å, from the slab's nearest atom, with z along the outward normal.", "cell_ang": [[12.576, 0.0, 0.0], [-6.288, 10.891, 0.0], [0.0, 0.0, 28.0]], "adsorbate": ["Ta 0.96 2.75 1.14", "F -0.81 3.77 1.50", "F 0.58 0.65 1.54", "F 3.07 2.63 1.64", "F 1.56 4.46 1.64", "F 0.77 2.51 2.98"], "nearest_atoms_of_the_slab": ["Al 0.00 0.00 0.00", "Al 3.65 3.11 0.03", "Al -1.04 4.66 -0.04", "O 2.17 2.14 -0.46", "O 0.56 4.02 -0.54", "O -0.27 1.75 -0.40", "O -2.25 3.63 -0.62", "O 1.50 -0.56 -0.59", "O 3.28 4.69 -0.54", "O 5.13 2.52 -0.51", "Al 0.83 2.62 -1.90", "O 1.36 6.68 -0.49", "Al 1.77 5.18 -1.38", "O -1.29 -1.02 -0.47", "O -1.22 6.29 -0.49", "O 4.14 0.14 -0.49", "Al -1.85 2.10 -1.39", "Al 2.64 0.53 -1.41"]}}, "orbital_levels_from_the_vacuum_eV": {"about": "A thin slab's edges differ from a thick crystal's, and may be those of either face. An empty level within 1.2 eV of the vacuum is left out.", "r²SCAN+rVV10": {"clean_slab_over_the_whole_zone": {"highest_filled": -6.63, "lowest_empty": -1.29}, "free_adsorbate": {"highest_filled": -10.66, "lowest_empty": -3.19}, "with_the_adsorbate_on_the_mesh": {"highest_filled": -7.35, "lowest_empty": -4.1, "shares_of_those_on_the_adsorbate": [0.0, 0.89]}}, "HSE06": {"clean_slab_over_the_whole_zone": {"highest_filled": -7.37}, "free_adsorbate": {"highest_filled": -11.84, "lowest_empty": -2.84}, "with_the_adsorbate_on_the_mesh": {"highest_filled": -8.13, "lowest_empty": -3.67, "shares_of_those_on_the_adsorbate": [0.0, 0.89]}}}, "runs_below": "They are those on the slab with its adsorbate, and any that ran out of memory. The references' had like inputs, and are left out with their warnings. The first steps were stopped after six on purpose, which the DFT code can call a failure.", "run_times": ["relaxations with a learned potential, and not DFT (146 atoms): 25 s on one shared H100.", "search for poses with the learned potential PET-MAD-S 1.6.0 and D3 (146 atoms): 1,060 s on 16 vCPUs (Intel Xeon).", "r²SCAN+rVV10 first steps from several poses in the DFT code, 2 runs (146 atoms): 232 to 265 s each on 8 vCPUs (AMD EPYC).", "r²SCAN+rVV10 forces at displaced structures, for vibrations, in the DFT code (146 atoms): 2,313 s on 8 vCPUs (AMD EPYC).", "r²SCAN+rVV10 single point, 2 runs (146 atoms): 210 to 212 s each on 8 vCPUs (AMD EPYC).", "rev-vdW-DF2 and RPBE single points (146 atoms): 61 s on 8 vCPUs (AMD EPYC).", "HSE06 single point (146 atoms): 13 s on one H200.", "ωB97M-V single point (146 atoms): 23 s on one H200."]}